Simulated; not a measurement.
{"film": "amorphous In–Ga–Zn oxide (In:Ga:Zn = 10:1:1)", "defect": "a proton", "series": "Protons in whole cells of amorphous In–Ga–Zn oxides, from film to film", "method": "Plane-wave PAW DFT in our DFT code, at the one k-point (¼, ¼, ¼) and at the film's own fixed lattice. r²SCAN found the structures, with the middle of a smooth cutoff at 330 eV in the searches and then at 540 eV. HSE06, DD-PBE0 and HISS are single points at those structures, at 510 eV. DD-PBE0 has 1/ε∞ = 0.25 of exact exchange, by the film's calculated ε∞, and HISS is a double range-separated hybrid. An even number of electrons was relaxed without spin, and then tested for a lower magnetic state in r²SCAN, but not in the hybrids. \"HSE06, relaxed\" has each structure converged again in HSE06. The search alone was at the k-point (½, ½, ½). A site is named by the metals about its O in the perfect film. The proton was relaxed from three starts on every O, and from more on the lower ones, with no anneal of the film. The hydride was relaxed in holes throughout the cell, and again about the lowest. A minimum or a hop wasn't kept if its atoms that move over 0.5 Å are 20 or more, and form a chain across the cell, and so join their own images. A glass can relax for good when it's disturbed. So at low or limiting minima the defect was undone and the film relaxed, and any gain of over 0.05 eV was added back there, and at each minimum that is nearer to that film than to the first. That test can miss a gain, so a low site may still owe some of its depth to one. It can also find a gain that a form hadn't taken, which puts that form too high. At −1, H was also searched throughout the cell as a hydroxyl beside two electrons that metals trap, mostly by drawing two metals together as the O between them made way. That search was at (¼, ¼, ¼), and passed over any form whose undoing left the glass itself lower. Each such form has its own correction for images. It had no hops, so how fast it arises is unknown. Hops between those minima were then tried in rounds, the likeliest to carry the flow first, by nudged elastic bands or from guessed saddles, and each saddle was converged and relaxed down both sides. It gets the lesser of their gains, and lies no lower than either. A converged elastic band also joins its own ends, at its top, and a low one that failed to was run longer, with twice the images. A band can step over a narrow saddle or a gain, or pass through a minimum or a hop that spans the cell, and so may join its ends too low. The search paired only minima whose O lie within 3.5 Å in the perfect film, and tried at most two hops between two O. But the film can shift two O together, so a last stage also allowed pairs whose O lie further apart, and any hop that was guessed to be low. It tried those that were likely to lower the way across, in up to six rounds. The long-range barrier is the top of the lowest way that was found from a site to its own periodic image, over the cell's lowest site, without the zero-point energy. The diffusivity D is that of one defect in equilibrium on the whole periodic network, as the mean of three axes. The search aims at the lowest way in any direction, so D is often that of one channel, which repeats from cell to cell. Rates are from harmonic transition-state theory with quantum modes and no thermal expansion, times Skodje and Truhlar's tunnelling factor for a parabolic barrier. A prefactor is one saddle's rate divided by exp(−barrier/kT), so it includes the zero-point energy, which the barrier leaves out. Every method's rate has r²SCAN's prefactor, in which any other mode within 15 cm⁻¹ of zero counts as 15. The modes are the whole cell's, at the search's settings. A site's share of the time includes its vibrations' free energy, and a rate from the lowest site counts only for that site's share. Only the sites and saddles that matter most were converged at 540 eV, and have their own hybrids and modes. The rest keep the search's energies, moved as those moved on average, though a hybrid can reorder them by a few tenths of an eV. A linear fit of ours, of the hybrids' energies to interatomic distances, then picked any further minima of charge +1 that a hybrid might put under the lowest, and up to three of those were converged too. One was passed over if it lay in another relaxed film, or if its own or a neighbour's undoing showed a gain in r²SCAN, or by that fit one of over half its depth in a hybrid. No value is the fit's. It also picked saddles to converge, where their assumed heights made a hybrid's way across seem too low or too high. A step's free energy is never taken as lower than that of either end. Where unconverged minima more than halved D in that way, the weightiest were converged too. A missed hop would make D too low, and a missed deeper site too high. A real film also has rarer and deeper sites than one cell, and other defects that trap, so fewer defects should move more slowly there. A formation energy has the Fermi level at the same method's conduction edge, with the atoms at rest, counts O from ½O₂ and H from ½H₂, and has Kumagai and Oba's correction for a charge's images, as the mean over the cell's converged structures at that charge. The level is the Fermi level at which the lowest forms that were found at the two charges tie, wherever they lie in the cell. It's counted from that edge, so one in the gap is negative. D at the edge is for the Fermi level at the conduction edge, if the proton freely becomes the cell's lowest hydride or, where that was searched, its lowest hydroxyl beside two trapped electrons, which are assumed not to move. It counts H's own three modes in each. A hydride can in fact hop, which may raise it by several decades where the (+1/−1) level is in the gap, while a lower form at −1 would lower it. In, Ga and Zn count as bonded to O within 2.65, 2.35 and 2.5 Å, and to H within 2.45, 2.2 and 2.25. A bond to O is broken or made if it passes that by 0.15 Å on both sides.", "film's_making": "The film is modelled by 7 cubic, periodic and stoichiometric cells of 177 atoms, with no surface and no hydrogen of their own. A learned potential cooled each from a melt, at 30 K/ps from 1,900 to 700 K, at no pressure. Most compositions were cooled more slowly, but those like this one then tend to crystallise. 1 more of this film's cells was dropped for beginning to crystallise. r²SCAN relaxed the cells to zero pressure, though a cube keeps a shear stress of about 1 GPa, and aged them: it put a vacancy (neutral, and +2) or a proton at each O, or a hydride beside each metal atom, relaxed, undid that and relaxed again, and kept any form that was over 0.04 eV lower with no O–O or metal–metal bond. A wider search can still find lower ones. A sputtered or ALD film isn't made so, and its structure may differ.", "known_errors": "In six cells of different compositions, r²SCAN's search went on with more starts at every O and about 70% more hops, but within its limits on which minima it pairs. That moved the barrier by at most 0.04 eV (3%), and D at 300 °C by at most 0.4 of a decade. An anneal by a learned potential, of 32 ps at up to 900 K, then led to a deeper site in two, by 0.12 and 0.18 eV (9 and 15% of the barrier, and about a decade in D), or in all six, by up to 0.5, if changes that span the cell count. In 14 cells the lowest site and the two weightiest saddles were converged again in a cell eight times as large, in r²SCAN at the lower cutoff and with no new search. The heights of 27 saddles moved by 0.12 eV (root mean square; 9% of the mean barrier), and by up to 0.3, while 1 didn't converge. None of those cells was of lowered density. Some of a site's depth in a hybrid may be a gain of the film's that r²SCAN lacks. The remaining tests were of single hops in such films. At the full cutoff and with opposite finite differences, 12 hops' r²SCAN prefactors moved by 0.08 of a decade (root mean square; 20%), but the harmonic approximation itself wasn't tested. At the same structures, 31 r²SCAN barriers differed in VASP by 0.05 eV (root mean square; 6%). Against the RPA at the same structures, 36 barriers of defects with H were on average 12% lower in r²SCAN, and 7 to 8% in HSE06 and DD-PBE0, while HISS's scattered by 12%. For 24 of bare vacancies, the root mean square difference was 5% in HSE06 and DD-PBE0, 10% in r²SCAN and 14% in HISS.", "lab_check": "For H⁺ in crystalline In₂O₃, HSE06's diffusivity at 450 °C was 6 times the measured one, within our bar of 30 times, but its activation energy was 44% (0.21 eV) too high, which misses our bar of 25%. In amorphous InGaZnO₄, HSE06's diffusivity (a geometric mean of eight cells) was off from four measured ones by a factor of 12 (from the logarithms' root mean square), within the bar of 30, being about 12 times too low at 100 °C and 19 times too high at 400. Its activation energy was 54% (0.44 eV) over the slope through those four, which misses the bar of 25%, and the other methods' were 46 to 68% over. The search was widened after the first comparison, in which HSE06 had a factor of 14 and 61%. The four are from one study, by way of a later paper's figure, of films rich in H whose ratio we took to be 1:1:1, and don't lie on one line: deuterium's slope up to 200 °C is 0.89 eV, and H's from 300 °C is 1.29. In crystalline ZnO, where we set no bar as measured slopes disagree, HSE06's diffusivity at 300 °C was about 85 times two measured ones, which traps may lower. Models of films' anneals and transistors' drift that were built on like calculations have missed their tests against measurements.", "cell": {"name": "cell 3", "atoms": "In60 Ga6 Zn6 O105", "side_Å": 13.24, "film's_density_g/cm³": 6.57, "defects_per_cm³": "4e+20"}, "search": "468 relaxations and 364 tried hops (4 of them in the last stage) gave 338 minima and 271 saddles that were kept. Of those, 7 sites and 12 tops were converged at 540 eV and kept, which in r²SCAN at 300 °C have 97% of the defect's time and 49% of the resistance. The main ones are given.", "lowest_sites": [{"site": "O 76 (In3)", "hydrogen": [{"nearest_O_Å": 0.996, "next_O_Å": 1.73, "between_those_O_Å": 2.65, "nearest_O's_metals": "In at 2.16 Å (6 O), In at 2.33 Å (5 O), In at 2.59 Å (6 O)", "Bader_charge_e": 0.61}], "film's_change": {"furthest_move": "O by 0.39 Å"}, "over_the_lowest_eV": {"r²SCAN": 0.0, "HSE06": 0.0, "DD-PBE0": 0.0, "HISS": 0.0, "HSE06, relaxed": 0.0}, "share_of_the_defect's_time_in_r²SCAN": {"100 °C": "96%", "400 °C": "72%"}}, {"site": "O 140 (In3)", "hydrogen": [{"nearest_O_Å": 1.001, "next_O_Å": 1.75, "between_those_O_Å": 2.69, "nearest_O's_metals": "In at 2.17 Å (5 O), In at 2.32 Å (6 O), In at 2.34 Å (6 O)", "Bader_charge_e": 0.62}], "film's_change": {"furthest_move": "In by 0.71 Å", "move_over_0.5_Å": "1 In", "bonds_broken": "1 In–O", "bonds_made": "1 In–O"}, "over_the_lowest_eV": {"r²SCAN": 0.1, "HSE06": 0.13, "DD-PBE0": 0.14, "HISS": 0.19, "HSE06, relaxed": 0.15}, "share_of_the_defect's_time_in_r²SCAN": {"100 °C": "1%", "400 °C": "3%"}}], "lowest_way_across_in_r²SCAN": {"steps": 38, "sites": "O 157 (In3Zn), O 150 (In3Zn), O 82 (In3Zn), O 164 (In2Zn), O 110 (In2Zn2), O 74 (In3), O 76 (In3), O 117 (In2Zn2), O 101 (In3), O 107 (In3Ga), O 113 (In2Ga), O 114 (In3), O 152 (In3), O 148 (In3), O 173 (In3), O 86 (In2Ga), O 146 (In3), O 118 (In3), O 98 (In3Zn), O 157 (In3Zn)"}, "limiting_steps": [{"step": "the proton turns on its O", "top": "a saddle", "sites": ["In4"], "H_moves_Å": 1.96, "film's_change": {"furthest_move": "O by 0.59 Å", "move_over_0.5_Å": "1 O", "bonds_broken": "1 In–O"}, "hydrogen": [{"nearest_O_Å": 0.96, "next_O_Å": 2.38, "between_those_O_Å": 3.2, "nearest_O's_metals": "In at 2.14 Å (6 O), In at 2.17 Å (5 O)", "Bader_charge_e": 0.53}], "atoms_within_3.5_Å_of_the_moving_H_xyz": "H 0.00 0.00 0.00; O 0.49 0.24 0.79; In -2.06 -0.98 0.27; O -0.73 -1.85 -1.29; O -2.01 0.70 -1.07; In 1.61 1.95 0.17; In 1.11 -1.08 -2.01; O 1.98 0.71 -1.54; In 0.50 -1.00 2.58; O -0.91 -2.21 1.60; O -2.31 0.56 1.65; O 1.85 -2.60 -0.60; In -1.00 1.89 -2.47; O 0.39 3.18 -1.22; In -0.11 -3.49 -0.03", "imaginary_wavenumber_cm⁻¹": 344, "over_the_lowest_site_eV": {"r²SCAN": 1.28, "HSE06": 1.33, "DD-PBE0": 1.33, "HISS": 1.36, "HSE06, relaxed": 1.35}, "prefactor_from_r²SCAN's_lowest_site_THz": {"100 °C": 21.0, "200 °C": 21.0, "300 °C": 21.0, "400 °C": 22.0}, "share_of_the_network's_resistance_in_r²SCAN": {"100 °C": "28%", "400 °C": "10%"}}, {"step": "the proton moves to another O", "top": "a saddle", "sites": ["In3", "In3"], "H_moves_Å": 2.45, "film's_change": {"furthest_move": "In by 0.39 Å", "bonds_made": "1 In–O"}, "hydrogen": [{"nearest_O_Å": 1.202, "next_O_Å": 1.25, "between_those_O_Å": 2.38, "nearest_O's_metals": "In at 2.16 Å (5 O), In at 2.18 Å (5 O), In at 2.27 Å (5 O)", "Bader_charge_e": 0.58}], "atoms_within_3.5_Å_of_the_moving_H_xyz": "H 0.00 0.00 0.00; O -1.17 0.22 0.19; O 1.17 -0.18 0.40; In -0.05 0.89 1.93; In -1.41 -1.80 -0.52; In 2.44 1.00 -0.85; O -1.53 -0.63 -2.34; O -0.08 -2.83 0.65; In -2.29 1.18 -1.54; In 1.48 -1.91 1.81; O 1.47 0.67 -2.77; O 0.45 2.81 1.68; O -1.00 2.81 -1.48; O 1.46 -0.15 3.17", "imaginary_wavenumber_cm⁻¹": 1012, "over_the_lowest_site_eV": {"r²SCAN": 1.31, "HSE06": 1.37, "DD-PBE0": 1.38, "HISS": 1.49, "HSE06, relaxed": 1.38}, "prefactor_from_r²SCAN's_lowest_site_THz": {"100 °C": 230.0, "200 °C": 91.0, "300 °C": 53.0, "400 °C": 37.0}, "share_of_the_network's_resistance_in_r²SCAN": {"100 °C": "17%", "400 °C": "21%"}}, {"step": "the proton moves to another O", "top": "a saddle", "sites": ["In3", "In3"], "H_moves_Å": 1.88, "film's_change": {"furthest_move": "O by 0.57 Å", "move_over_0.5_Å": "1 O and 1 In", "bonds_broken": "1 In–O", "bonds_made": "2 In–O"}, "hydrogen": [{"nearest_O_Å": 1.204, "next_O_Å": 1.24, "between_those_O_Å": 2.38, "nearest_O's_metals": "In at 2.08 Å (5 O), In at 2.26 Å (6 O), In at 2.41 Å (6 O)", "Bader_charge_e": 0.59}], "atoms_within_3.5_Å_of_the_moving_H_xyz": "H 0.00 0.00 0.00; O -0.54 -1.06 0.21; O 0.54 1.07 0.33; In 0.88 -0.59 1.91; In -2.29 -0.28 -0.58; In -0.89 2.14 1.57; O 2.22 -1.68 0.70; O -2.41 1.63 0.27; O 0.81 -1.70 -2.25; In 1.66 2.37 -0.95; In 0.84 -2.88 -0.55; O 2.93 0.49 -1.34; O 0.68 1.21 3.10; O -2.33 0.84 -2.43; O -0.69 -1.28 3.17", "imaginary_wavenumber_cm⁻¹": 947, "over_the_lowest_site_eV": {"r²SCAN": 1.27, "HSE06": 1.32, "DD-PBE0": 1.33, "HISS": 1.43, "HSE06, relaxed": 1.33}, "prefactor_from_r²SCAN's_lowest_site_THz": {"100 °C": 640.0, "200 °C": 260.0, "300 °C": 150.0, "400 °C": 110.0}, "share_of_the_network's_resistance_in_r²SCAN": {"100 °C": "2%", "400 °C": "4%"}}, {"step": "the proton moves to another O", "top": "a saddle", "sites": ["In4", "In4"], "H_moves_Å": 1.23, "film's_change": {"furthest_move": "O by 0.98 Å", "move_over_0.5_Å": "4 O", "bonds_broken": "1 In–O and 1 Zn–O", "bonds_made": "1 In–O and 1 Zn–O"}, "hydrogen": [{"nearest_O_Å": 1.191, "next_O_Å": 1.29, "between_those_O_Å": 2.46, "nearest_O's_metals": "In at 2.13 Å (5 O), In at 2.15 Å (5 O), In at 2.29 Å (6 O)", "Bader_charge_e": 0.6}], "atoms_within_3.5_Å_of_the_moving_H_xyz": "H 0.00 0.00 0.00; O -1.00 -0.54 -0.33; O 1.12 0.33 0.55; In -0.57 -1.71 1.39; In 2.23 -0.14 -1.45; O -1.02 0.22 2.55; In -2.31 0.74 -1.46; In 0.77 1.65 2.30; O 1.07 1.24 -2.43; O 1.08 -1.83 -2.13; In -0.92 -2.31 -1.79; O 0.13 -3.14 0.00; In 2.70 -0.83 1.80; O 0.97 -1.67 2.80; O -1.50 2.59 -1.65; O -1.54 -0.47 -3.04", "imaginary_wavenumber_cm⁻¹": 972, "over_the_lowest_site_eV": {"r²SCAN": 1.33, "HSE06": 1.35, "DD-PBE0": 1.36, "HISS": 1.42, "HSE06, relaxed": 1.35}, "prefactor_from_r²SCAN's_lowest_site_THz": {"100 °C": 3300.0, "200 °C": 1300.0, "300 °C": 730.0, "400 °C": 510.0}, "share_of_the_network's_resistance_in_r²SCAN": {"100 °C": "2%", "400 °C": "3%"}, "sets_the_barrier_in": ["HSE06"]}, {"step": "the proton moves to another O", "top": "a saddle", "sites": ["In3Zn", "In3Zn"], "H_moves_Å": 0.6, "film's_change": {"furthest_move": "Zn by 0.20 Å"}, "hydrogen": [{"nearest_O_Å": 1.217, "next_O_Å": 1.22, "between_those_O_Å": 2.43, "nearest_O's_metals": "Zn at 2.05 Å (4 O), In at 2.09 Å (5 O), In at 2.23 Å (6 O)", "Bader_charge_e": 0.6}], "atoms_within_3.5_Å_of_the_moving_H_xyz": "H 0.00 0.00 0.00; O -0.97 -0.09 -0.73; O 0.92 -0.08 0.81; Zn -1.62 -0.93 1.02; In 1.23 2.03 0.32; O -0.95 2.20 0.88; In 1.32 -2.14 0.43; O -0.77 -2.61 0.55; O 1.49 -1.63 -1.70; In -0.34 -0.68 -2.78; In -2.28 1.46 -1.22; O -1.43 -0.16 2.88; O 2.99 1.17 -0.91", "imaginary_wavenumber_cm⁻¹": 859, "over_the_lowest_site_eV": {"r²SCAN": 1.32, "HSE06": 1.41, "DD-PBE0": 1.41, "HISS": 1.5, "HSE06, relaxed": 1.41}, "prefactor_from_r²SCAN's_lowest_site_THz": {"100 °C": 260.0, "200 °C": 130.0, "300 °C": 83.0, "400 °C": 61.0}, "share_of_the_network's_resistance_in_r²SCAN": {"100 °C": "1%", "400 °C": "1%"}, "sets_the_barrier_in": ["r²SCAN"]}, {"step": "the film rearranges about the defect", "top": "a saddle", "sites": ["In3Zn"], "H_moves_Å": 0.25, "film's_change": {"furthest_move": "In by 0.66 Å", "move_over_0.5_Å": "1 In", "bonds_broken": "2 In–O", "bonds_made": "2 In–O"}, "hydrogen": [{"nearest_O_Å": 1.011, "next_O_Å": 1.55, "between_those_O_Å": 2.55, "nearest_O's_metals": "In at 2.12 Å (5 O), In at 2.18 Å (6 O)", "Bader_charge_e": 0.61}], "atoms_within_3.5_Å_of_the_moving_H_xyz": "H 0.00 0.00 0.00; O 0.73 -0.05 0.70; O -1.28 -0.04 -0.87; Zn -1.78 -0.80 0.90; In 1.10 2.06 0.30; In 1.16 -2.11 0.48; O -1.06 2.23 0.89; O 1.32 -1.61 -1.70; O -0.97 -2.54 0.52; In -0.51 -0.66 -2.81; O 2.83 1.20 -0.91; In -2.47 1.52 -1.43; O -1.59 -0.12 2.82; O 1.42 2.07 2.41; O 0.99 0.79 -3.24", "imaginary_wavenumber_cm⁻¹": 82, "over_the_lowest_site_eV": {"r²SCAN": 1.33, "HSE06": 1.35, "DD-PBE0": 1.36, "HISS": 1.4, "HSE06, relaxed": 1.29}, "prefactor_from_r²SCAN's_lowest_site_THz": {"100 °C": 4.0, "200 °C": 4.0, "300 °C": 3.9, "400 °C": 3.8}, "share_of_the_network's_resistance_in_r²SCAN": {"100 °C": "1%", "400 °C": "0%"}, "sets_the_barrier_in": ["DD-PBE0", "HISS", "HSE06, relaxed"]}], "long-range_barrier_eV": {"r²SCAN": 1.32, "HSE06": 1.35, "DD-PBE0": 1.36, "HISS": 1.4, "HSE06, relaxed": 1.29}, "its_range_across_methods": {"eV": 0.11, "percent_of_their_mean": 8}, "that_barrier_plus_the_lowest_site's_formation_energy_eV": {"r²SCAN": -0.43, "HSE06": -0.29, "DD-PBE0": 0.01, "HISS": 0.09, "HSE06, relaxed": -0.3}, "level_(+1/−1)_between_the_lowest_forms,_with_H⁻_alone_at_−1,_from_the_conduction_edge_eV": {"r²SCAN": 1.33, "HSE06": 1.26, "DD-PBE0": 0.95, "HISS": 0.9, "HSE06, relaxed": 1.22}, "that_level_with_the_lower_of_H⁻_and_a_hydroxyl_beside_two_trapped_electrons_eV": {"r²SCAN": 1.26, "HSE06": 1.16, "DD-PBE0": 0.87, "HISS": 0.9, "HSE06, relaxed": 1.11}, "methods_agree_on_that_one's_sign": true, "note_on_it": "In r²SCAN it rests on a shallow trap, whose electrons the band may take in a larger cell.", "diffusivity": {"100 °C": {"log10_of_D_in_cm²/s": {"r²SCAN": -17.5, "HSE06": -18.0, "DD-PBE0": -18.0, "HISS": -18.7, "HSE06, relaxed": -18.0}, "range_in_decades": 1.2, "log10_of_D_at_the_edge": "the same", "proton's_over_deuteron's_in_r²SCAN": 2.0}, "200 °C": {"log10_of_D_in_cm²/s": {"r²SCAN": -14.0, "HSE06": -14.4, "DD-PBE0": -14.4, "HISS": -15.0, "HSE06, relaxed": -14.4}, "range_in_decades": 1.0, "log10_of_D_at_the_edge": "the same", "proton's_over_deuteron's_in_r²SCAN": 1.8}, "300 °C": {"log10_of_D_in_cm²/s": {"r²SCAN": -11.8, "HSE06": -12.1, "DD-PBE0": -12.1, "HISS": -12.6, "HSE06, relaxed": -12.1}, "range_in_decades": 0.7, "log10_of_D_at_the_edge": "the same", "proton's_over_deuteron's_in_r²SCAN": 1.7}, "400 °C": {"log10_of_D_in_cm²/s": {"r²SCAN": -10.3, "HSE06": -10.5, "DD-PBE0": -10.5, "HISS": -10.9, "HSE06, relaxed": -10.5}, "range_in_decades": 0.6, "log10_of_D_at_the_edge": "the same", "proton's_over_deuteron's_in_r²SCAN": 1.6}}, "Arrhenius_fit_of_D": {"activation_energy_eV": {"r²SCAN": 1.2, "HSE06": 1.25, "DD-PBE0": 1.25, "HISS": 1.3, "HSE06, relaxed": 1.25}, "log10_of_D0_in_cm²/s": {"r²SCAN": -1.3, "HSE06": -1.1, "DD-PBE0": -1.1, "HISS": -1.1, "HSE06, relaxed": -1.1}}, "notes": ["The defect was undone at 70 minima of charge +1, and the film gained under 0.05 eV at each."], "run_times": ["rough r²SCAN relaxations of a search, in our DFT code, 76 runs (177 atoms): 48 to 240 s each on 4 vCPUs (AMD EPYC, Intel Xeon).", "rough r²SCAN searches for saddles, from guesses or nudged elastic bands, with their descents, in our DFT code, 120 runs (178 atoms): 546 to 4,915 s each on 4 vCPUs (AMD EPYC, Intel Xeon).", "rough r²SCAN searches for saddles, from guesses or nudged elastic bands, with their descents, in our DFT code, 4 runs (178 atoms): 104 to 429 s each on 8 vCPUs (AMD EPYC, Intel Xeon).", "r²SCAN relaxation and single point, in our DFT code, 8 runs (178 atoms): 12 to 25 s each on one H200.", "single points in HSE06, DD-PBE0, HISS, with the search for lower states, in our DFT code, 19 runs (178 atoms): 39 to 47 s each on one H200.", "HSE06 relaxation and single point, in our DFT code, 8 runs (178 atoms): 21 to 46 s each on one H200.", "the whole cell's rough r²SCAN force constants, by finite differences, in our DFT code, 18 runs (178 atoms): 136 to 234 s each on one H200.", "r²SCAN saddle search and single point, in our DFT code, 11 runs (178 atoms): 13 to 22 s each on one H200.", "HSE06 saddle search and single point, in our DFT code, 11 runs (178 atoms): 30 to 47 s each on one H200.", "the molecule H₂ in each method, in our DFT code (2 atoms): 65 s on one H200."]}